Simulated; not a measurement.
{"formula": "BaMn3(BO3)4", "space_group": "R32", "property": "band gap", "method": {"name": "HSE06, without phonons or spin–orbit coupling", "program": "dft", "known_error": "In our tests HSE06 and r²SCAN disagreed on which magnets are half-metals, as on Co₂MnSi and Co₂FeSi, and we have no test of one spin's gap against measurement."}, "notes": ["HSE06 exaggerates a metal's splitting of the spins, and can make a half-metal of one that really has no such gap, or no moments.", "The calculation keeps the crystal's symmetry, so it could miss a gap that needs orbitals or charges to order, or atoms to pair.", "The remaining notes are on the crystal's structure and ground state.", "r²SCAN+U can choose the wrong magnetic order, or give one to a crystal that really has none."], "caution": "The crystal's structure or ground state is in some doubt; see the notes after the results.", "structure": {"cell": {"a": 9.583, "c": 7.875}, "sites": [["Ba", "3a", 0, 0, 0], ["Mn", "9d", 0.5516, 0, 0], ["B", "3b", 0, 0, 0.5], ["B", "9e", 0.4411, 0, 0.5], ["O", "9e", 0.5884, 0, 0.5], ["O", "9e", 0.8556, 0, 0.5], ["O", "18f", 0.0273, 0.2207, 0.207]], "relaxed_in": "r²SCAN+U (U = 1.7 eV on Mn)", "starting_structure": "a calculated one from the Alexandria database"}, "values": {"band_gap_eV": 0.0, "gap_of_one_spin_eV": 4.85, "sizes_of_the_largest_moments_within_atomic_spheres_μB": {"Mn": 3.19}}, "ground_state": {"method": "r²SCAN+U", "program": "dft", "energy_above_hull_meV_per_atom": 94, "band_gap_eV": 0.0, "magnetic_order": "ferromagnetic"}, "notes_on_the_results": {"notes": ["It is a half-metal in HSE06: the minority spin has a gap of 4.85 eV, with the Fermi level about 1.8 eV above the gap's lower edge.", "In r²SCAN+U it is a half-metal too.", "The remaining notes are on the crystal's structure and ground state.", "The crystal comes out as a metal with its U, which suits insulators: a U favours moments, and an order of charges or orbitals that would open a gap can be missed."]}, "run_times": {"this_property": ["HSE06 single point with band energies, 2 runs (20 atoms, 100 k-points, bands at 5 k-points, spin-polarised): 2.0 to 2.5 min each on 16 vCPUs (AMD EPYC).", "PBEsol+U single point, 2 runs (20 atoms, 3×3×3 k-mesh, spin-polarised): 6 to 10 s each on 4 vCPUs (AMD EPYC).", "PBEsol+U search for the lowest filling of the orbitals (20 atoms, 3×3×3 k-mesh, spin-polarised, light settings): 11 s on 4 vCPUs (AMD EPYC).", "Together these used 73 vCPU-minutes."]}}